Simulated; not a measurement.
{"formula": "V8Mn2Co", "space_group": "C2/m", "property": "plasma frequency and Fermi velocity", "method": {"name": "r²SCAN", "program": "The DFT code and BoltzTraP2 26.3.1", "known_error": "In our tests on 28 metals, its plasma frequencies missed the measured ones by 13% in the median and were mostly too high, most of all in the magnets Fe and FeSn, at 1.7 and 2.6 times the measured."}, "notes": ["The sums over the Fermi surface are at 300 K, without spin–orbit coupling. The plasma frequency is Drude's, unscreened. All electrons are taken to have one mean free path λ, which isn't calculated. Correlations that make electrons heavier are left out.", "These are the figures of the magnetic order that is given, and can change much with that order.", "The remaining notes are on the crystal's structure and ground state.", "r²SCAN puts the magnetic metals Cr, Fe and Co too low in energy beside many of their compounds, so one that has been made can seem unstable, most of all where that element is among its competing phases.", "r²SCAN can give a metal moments that are too large, or that the real one lacks, and can choose the wrong order."], "caution": "Some of these results are doubtful; see the notes after them.", "structure": {"cell": {"a": 12.116, "b": 4.073, "c": 6.378, "beta": 120.57}, "sites": [["V", "4i", 0.0949, 0, 0.4542], ["V", "4i", 0.1807, 0, 0.9169], ["V", "4i", 0.3605, 0, 0.8091], ["V", "4i", 0.4517, 0, 0.2735], ["Mn", "4i", 0.2733, 0, 0.365], ["Co", "2a", 0, 0, 0]], "relaxed_in": "r²SCAN", "starting_structure": "a calculated one from the Alexandria database"}, "values": {"plasma_frequency_eV": 3.81, "rms_fermi_velocity_1e5_m_per_s": 3.23, "resistivity_times_mean_free_path_1e-16_ohm_m2": 12.4, "lowest_plasma_frequency_eV": 3.52, "highest_plasma_frequency_eV": 4.16, "resistivity_times_mean_free_path_along_best_axis_1e-16_ohm_m2": 10.8, "resistivity_times_mean_free_path_along_worst_axis_1e-16_ohm_m2": 14.1, "spin_polarisation_of_current_percent": -31}, "ground_state": {"method": "r²SCAN", "program": "dft", "energy_above_hull_meV_per_atom": 43, "magnetic_order": "ferromagnetic"}, "notes_on_the_results": {"notes": ["The plasma frequency is 4.16 eV along b, 3.72 at 28° from [101] and 3.52 at 11° from [10−1], with a root mean square of 3.81.", "The resistivity times λ is 10.8 × 10⁻¹⁶ Ω m² along b, 12.8 at 26° from the normal to the ab plane and 14.1 at 7° from [10−1], with a harmonic mean of 12.4.", "The mean plasma frequency is 2.23 eV for the majority spin and 3.09 eV for the minority spin, which add in squares. In these sums the two spins have 0.39 and 0.26 states per eV and atom, with root-mean-square velocities of 2.44 and 4.13 × 10⁵ m/s. With one relaxation time, the current's spin polarisation is 31%, in favour of the minority spin.", "A check of the slopes at some points suggests that the interpolation makes the plasma frequency about 4% too low."]}, "run_times": {"this_property": ["r²SCAN single point with band energies, 31 runs (11 atoms, 648 k-points, spin-polarised): from 44 s (bands at 564 k-points) to 65 s (bands at 404 k-points) on 16 vCPUs (AMD EPYC), summing to 29 min.", "BoltzTraP2, band interpolation and Boltzmann transport, 4 runs (11 atoms, 16 bands): from 9 s (164 irreducible k-points) to 76 s (3,162 irreducible k-points) on 4 vCPUs (AMD EPYC), summing to 1.9 min.", "BoltzTraP2, band interpolation and Boltzmann transport (11 atoms, 16 bands, 9,016 irreducible k-points): 4.2 min on 32 vCPUs (AMD EPYC).", "Together these used 10 vCPU-hours."]}}